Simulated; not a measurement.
{"formula": "MoTe2", "space_group": "P6_3/mmc", "property": "a dopant's or impurity's charge states, levels and formation energy", "of": {"defect": "Ta on Mo's site"}, "series": ["Guests on Mo's site in MoTe2 (P6_3/mmc)", "Ta on Mo's site in different crystals"], "results": {"r²SCAN+rVV10": {"method": {"name": "r²SCAN+rVV10 supercell at one k-point, searched from several starting structures in PBEsol, corrected for its size, and set against HSE06's band edges, with the energies of the states that are stable or nearly so from a larger supercell of 114 atoms at four k-points", "program": "VASP 6.6.1 for the supercells and the alignment of the band edges, and our DFT code for the host's permittivities, gap in HSE06 and competing phases, with our own scripts for the search, the relaxations and the size correction", "known_error": "As it's run here, against 33 measured levels of 4d and 5d metals on a site (21 in Si or Ge), this method was 0.18 eV off on average, or 14% of the gap (35% at worst), and mostly too high, where guessing mid-gap is 26% off. Any that it didn't find in the gap (5) count as at its edge. That passed our mark. As it's run here, 16 levels of single donors were 0.12 eV from measured ones on average, or 39% of their mean depth. It gave no value for 4 more, which may be the harder ones. The tests of the method as it's run here weren't blind: the calculation, and our rules for which values count, were refined after results on those cases had been seen, though nothing was fitted to them. With earlier builds and no larger supercell, a blind test missed our pass mark on 20 donors, whose depths were 0.15 eV from measured ones on average (75% of the mean depth). Formation energies were checked only for 8 interstitial 3d metals in Si, and were 0.43 eV (16%) from measured ones on average, and mostly too low.", "formation_energies": "They are VASP's, all lowered by 0.01 eV, which is our DFT code's difference from it on single points at a charge of −1, each with its own elements. That is because VASP's PAW files here are lighter."}, "values": {"host_band_gap_in_HSE06_eV": 1.19, "stable_charges": [0, -1], "transition_levels": [{"charges": "0/-1", "rests_on": "a hydrogen-like model with r²SCAN's band mass", "above_valence_band_eV": 0.08, "below_conduction_band_eV": 1.11, "kind": "shallow acceptor"}], "formation_energy_with_fermi_level_at_valence_band_top_eV": {"0": 0.4, "-1": 0.47}, "formation_energy_with_fermi_level_in_mid_gap_eV": -0.12, "growth_for_these_energies": {"favours_the_defect": "most", "chemical_potentials_from_elements_at_0_K_eV": {"Ta": -0.56, "Mo": -0.2}, "in_equilibrium_with": ["solid TaTe₂ from the Materials Project"]}}, "bader_charges": {"method": "Bader's partition of r²SCAN+rVV10's density in our DFT code, on VASP's structures and spins, in units of e. They are usually much smaller than formal charges.", "by_the_cell's_charge": {"−1": {"guest": 1.27, "atom_that_it_replaces": 0.68, "nearest_neighbours": [{"element": "Te", "count": 6, "mean_charge": -0.48, "in_the_perfect_crystal": -0.34}]}}}, "second_code": {"method": "Our DFT code repeated the stable states in r²SCAN+rVV10 as single points on VASP's structures and spins, with its own PAW files and its own energies of the elements. It then searched each for a lower electronic state, with the spin free and the atoms held. The structures, the band edges, any change in a larger supercell and any hydrogen-like estimate are taken from the first calculation, so those aren't checked.", "formation_energy_from_the_elements_in_mid_gap": {"VASP_eV": -0.48, "dft_eV": -0.48, "difference_as_percent": -1.0}, "search_by_charge": {"−1": "It found no state more than 0.05 eV lower."}}}, "HSE06": {"method": {"name": "HSE06 supercell at one k-point, with the atoms relaxed from where r²SCAN+rVV10 left them after a search in PBEsol, and corrected for its size, with r²SCAN+rVV10's changes of energy in a larger supercell of 114 atoms at four k-points", "program": "Our DFT code, after the semilocal runs in VASP 6.6.1, with our own scripts for the search, the relaxations and the size correction", "known_error": "As it's run here, against 33 measured levels of 4d and 5d metals on a site (21 in Si or Ge), this method was 0.12 eV off on average, or 10% of the gap (32% at worst), and mostly too high, where guessing mid-gap is 26% off. Any that it didn't find in the gap (6) count as at its edge. That passed our mark. As it's run here, 19 levels of single donors were 0.10 eV from measured ones on average, or 32% of their mean depth. It gave no value for 1 more, which may be the harder ones. The tests of the method as it's run here weren't blind: the calculation, and our rules for which values count, were refined after results on those cases had been seen, though nothing was fitted to them. With an earlier build of VASP, no larger supercell and the atoms held, a blind test missed our pass mark on 20 donors, whose depths were 0.13 eV from measured ones on average (59% of the mean depth)."}, "values": {"host_band_gap_eV": 1.21, "stable_charges": [0, -1], "transition_levels": [{"charges": "0/-1", "above_valence_band_eV": 0.13, "below_conduction_band_eV": 1.07, "doubt": "Its hole may be widely spread, which in so small a cell makes it too deep"}]}}, "DD-RSH-CAM": {"method": {"name": "DD-RSH-CAM supercell at one k-point, with the atoms relaxed from where r²SCAN+rVV10 left them after a search in PBEsol, and corrected for its size, with r²SCAN+rVV10's changes of energy in a larger supercell of 114 atoms at four k-points", "program": "Our DFT code, after the semilocal runs in VASP 6.6.1, with our own scripts for the search, the relaxations and the size correction", "known_error": "As it's run here, against 31 measured levels of 4d and 5d metals on a site (21 in Si or Ge), this method was 0.17 eV off on average, or 13% of the gap (32% at worst), and mostly too high, where guessing mid-gap is 25% off. Any that it didn't find in the gap (6) count as at its edge. That passed our mark. It gave no value for 2 more. As it's run here, 20 levels of single donors were 0.15 eV from measured ones on average, or 50% of their mean depth, and mostly too deep. The tests of the method as it's run here weren't blind: the calculation, and our rules for which values count, were refined after results on those cases had been seen, though nothing was fitted to them. With an earlier build of VASP, no larger supercell and the atoms held, a blind test missed our pass mark on 17 donors, whose depths were 0.19 eV from measured ones on average (79% of the mean depth)."}, "values": {"host_band_gap_eV": 1.14, "stable_charges": [0, -1], "transition_levels": [{"charges": "0/-1", "above_valence_band_eV": 0.16, "below_conduction_band_eV": 0.98, "doubt": "Its hole may be widely spread, which in so small a cell makes it too deep"}]}}}, "formation_energy_from_the_elements_in_mid_gap": {"about": "The guest comes from its element at 0 K, and any atom that it replaces returns to its own, so no compound limits their chemical potentials. The Fermi level is in the middle of HSE06's gap, and each method has its own lowest charge there. The elements have r²SCAN's structures and magnetic orders in each method, but for weak moments and moves worth under 0.05 eV, and any change that r²SCAN found in a larger supercell is added in each. Unless it's noted otherwise, the r²SCAN and rev-vdW-DF2 values are VASP's, shifted by our DFT code's difference from it on single points in r²SCAN. The HSE06 value comes from the same code and supercells as its levels, with no dispersion forces. The rev-vdW-DF2 value comes from single points in VASP on r²SCAN's structures and spins, at each charge within 0.5 eV of the lowest in r²SCAN. HSE06's and rev-vdW-DF2's formation energies haven't been checked against measurements. HSE06's value rests on elemental Mo and Ta, and a hybrid is poorly suited to a metal with partly filled d bands.", "r²SCAN+rVV10": {"program": "VASP, shifted towards our DFT code", "charge": -1, "energy_eV": -0.48}, "HSE06": {"program": "our DFT code", "charge": -1, "energy_eV": -0.76, "by_charge_with_fermi_level_at_valence_band_top_eV": {"0": -0.29, "−1": -0.15}}, "rev-vdW-DF2": {"program": "VASP, shifted towards our DFT code", "charge": -1, "energy_eV": -0.43}, "agreement": {"on_the_sign": "they agree", "spread_eV": 0.33, "spread_as_percent_of_the_mean_size": 59}}, "explaining_quantities": {"about": "These are for the first supercell, and the charges that came out stable, except those whose energy is only an estimate. Each functional relaxes from the last one's structure, and stops once it's predicted to gain under 8 meV more (16 in r²SCAN, after its first step), so distances may be a few hundredths of an Å off its own minimum, or still the last one's. One k-point can split bonds that should be equal, by as much as 6% for a soft centre in a narrow gap, and so a splitting of that size doesn't show a real distortion. A guest's move off its site may be false too. Orbitals are Kohn–Sham ones at the supercell's one k-point, which misses the band edges, and count from that functional's own valence-band top with no correction for the cell's charge, so they aren't transition levels. The nearest atoms needn't all be bonded.", "host_band_edges_on_r²SCAN+rVV10's_structure_with_the_mean_potentials_aligned": {"r²SCAN+rVV10": {"valence_band_top_eV": 0.0, "conduction_band_bottom_eV": 0.86}, "HSE06": {"valence_band_top_eV": -0.25, "conduction_band_bottom_eV": 0.94}}, "host_static_permittivity_in_r²SCAN_principal_values": [8.9], "r²SCAN+rVV10": {"moments_and_shares": "within VASP's atomic spheres", "nearest_atoms_of_the_replaced_atom_Å": {"Te": [2.71, 2.71, 2.72, 2.72, 2.72, 2.72]}, "by_charge": {"-1": {"no_atom_moved_in_this_functional": true, "nearest_atoms_Å": {"Te": [2.75, 2.76, 2.76, 2.76, 2.77, 2.77]}, "guest_off_its_site_Å": 0.01, "largest_move_of_a_host_atom_Å": 0.05, "the_cell's_moment_μB": 0, "highest_filled_orbital": {"eV": 0.07, "percent_on_the_guest": 8}, "lowest_empty_orbital": {"eV": 1.14, "percent_on_the_guest": 0}}}}, "HSE06": {"moments_and_shares": "Hirshfeld's and Voronoi's, in our DFT code", "nearest_atoms_of_the_replaced_atom_Å": {"Te": [2.7, 2.7, 2.71, 2.71, 2.71, 2.71]}, "by_charge": {"0": {"nearest_atoms_Å": {"Te": [2.74, 2.74, 2.76, 2.76, 2.76, 2.76]}, "guest_off_its_site_Å": 0.01, "largest_move_of_a_host_atom_Å": 0.05, "the_cell's_moment_μB": 1, "moment_on_the_guest_μB": 0.05, "highest_filled_orbital": {"eV": -0.13, "percent_on_the_guest": 4}, "lowest_empty_orbital": {"eV": 0.28, "percent_on_the_guest": 7}}, "-1": {"no_atom_moved_in_this_functional": true, "nearest_atoms_Å": {"Te": [2.74, 2.74, 2.75, 2.75, 2.76, 2.76]}, "guest_off_its_site_Å": 0.01, "largest_move_of_a_host_atom_Å": 0.05, "the_cell's_moment_μB": 0, "highest_filled_orbital": {"eV": 0.06, "percent_on_the_guest": 6}, "lowest_empty_orbital": {"eV": 1.5, "percent_on_the_guest": 0}}}}, "DD-RSH-CAM": {"moments_and_shares": "Hirshfeld's and Voronoi's, in our DFT code", "nearest_atoms_of_the_replaced_atom_Å": {"Te": [2.7, 2.7, 2.71, 2.71, 2.71, 2.71]}, "by_charge": {"0": {"nearest_atoms_Å": {"Te": [2.75, 2.75, 2.76, 2.76, 2.77, 2.77]}, "guest_off_its_site_Å": 0.01, "largest_move_of_a_host_atom_Å": 0.06, "the_cell's_moment_μB": 1, "moment_on_the_guest_μB": 0.03, "highest_filled_orbital": {"eV": -0.11, "percent_on_the_guest": 5}, "lowest_empty_orbital": {"eV": 0.31, "percent_on_the_guest": 7}}, "-1": {"no_atom_moved_in_this_functional": true, "nearest_atoms_Å": {"Te": [2.74, 2.75, 2.75, 2.75, 2.76, 2.76]}, "guest_off_its_site_Å": 0.01, "largest_move_of_a_host_atom_Å": 0.05, "the_cell's_moment_μB": 0, "highest_filled_orbital": {"eV": 0.07, "percent_on_the_guest": 7}, "lowest_empty_orbital": {"eV": 1.45, "percent_on_the_guest": 0}}}}}, "structure": {"host": {"relaxed_in": "r²SCAN+rVV10", "relaxed_by": "our DFT code", "cell": {"a": 3.542, "c": 14.181}, "sites": [["Mo", "2c", "1/3", "2/3", 0.25], ["Te", "4f", "1/3", "2/3", 0.6235]], "starting_structure": "a measured one from the Crystallography Open Database"}, "defect_in_r²SCAN+rVV10": {"supercell_vectors_Å": [[10.627, 0.0, 0.0], [5.313, 9.203, 0.0], [0.0, 0.0, 14.181]], "the_16_nearest_atoms_from_the_guest_by_charge_Å": {"-1": [["Te", -1.8, -1.04, 1.81], ["Te", -1.8, -1.04, -1.81], ["Te", 1.8, -1.04, -1.82], ["Te", 0.0, 2.09, 1.82], ["Te", 1.81, -1.04, 1.82], ["Te", 0.0, 2.09, -1.82], ["Mo", 1.78, -3.07, 0.0], ["Mo", -1.77, 3.08, 0.0], ["Mo", 3.56, -0.02, 0.0], ["Mo", 1.76, 3.1, 0.0], ["Mo", -3.57, -0.01, 0.0], ["Mo", -1.79, -3.08, 0.0], ["Te", 3.54, 2.04, 1.77], ["Te", 0.0, -4.08, 1.78], ["Te", 3.54, 2.04, -1.78], ["Te", 0.0, -4.08, -1.79]]}}}, "notes": {"on all the methods": ["Charges from +1 to −1 were calculated, in a supercell of 54 atoms whose images lie 10.6 Å apart. There, at one mean-value k-point, away from Γ, VASP relaxed 19 defect structures with PBEsol, and then, with r²SCAN+rVV10, the best at each charge that the defect held. A relaxation stops, often at its first step in the second functional, once it is predicted to gain under 4 meV more in the first or 8 meV in the second (16 after its first step), and that gain is counted. One that runs out of steps may have up to 50 meV left. The size correction (after Kumagai and Oba) uses a static permittivity of 9 to 20 by axis. That correction takes the crystal as uniform, and served for the search's comparisons of sites, structures and spins in PBEsol and r²SCAN+rVV10, and for relaxation energies. For the formation energies and levels it was then replaced, in each functional and supercell, by a like correction for a Gaussian charge in a stack of dielectric slabs, one for each layer, with 0.5 Å of vacuum between them and the same overall permittivities. That includes a dipole across the nearest gap between layers, whose size was matched to the far atoms' potentials. None of the tests against measurements used the slabs. Of the structures in PBEsol, 8 began from random distortions, at charges of 0 and −1. Where PBEsol left other forms near the best there, the lowest few were relaxed in r²SCAN+rVV10 too. That stage found no clearly lower state that is counted.", "Only the nearest neighbours are listed, so longer bonds may be left out.", "Every value leaves out spin–orbit coupling, which in r²SCAN+rVV10 hardly changes the host's gap. It is strong in the 5d shell of Ta, so any level or spin that involves that shell is less sure.", "The host was relaxed with its symmetry kept. On a coarser k-mesh that both codes took, VASP's gap with the supercell's PAW files differs from our DFT code's in HSE06 by −0.004 eV (−0.3%), and in DD-RSH-CAM by +0.008 eV (+0.7%).", "DD-RSH-CAM's share of exact exchange comes from the electronic permittivity in r²SCAN, and wasn't made self-consistent. Fitted to the screening in the random-phase approximation on r²SCAN's bands, its inverse range is 1.32 Å⁻¹.", "The search can still miss a lower structure. In 91 settled defects of a random sample, twelve further random starting structures at each charge that they held lowered the least energy at some Fermi level by over 0.1 eV in 11, in r²SCAN's first supercell. The median of those falls was 0.4 eV (17% of the gap), and the largest 1.9 eV. Counting unstable charges too, 27 of 424 states fell by over 0.1 eV. This record's values include no such further random structures.", "To scale any error here, 0.1 eV is 8.4% of this crystal's gap in HSE06. The tests and other runs of ours that the methods' notes cite mostly used earlier builds of the programs."], "on r²SCAN+rVV10": ["Aligned by the mean electrostatic potential, HSE06's valence-band top lies 0.25 eV below r²SCAN+rVV10's, and its conduction-band bottom 0.08 eV above r²SCAN+rVV10's, whose gap is 0.86 eV with the supercell's settings. Unless it is said below, a deep level stays put while those edges move, so its depth changes by that edge's shift.", "With r²SCAN+rVV10, VASP also relaxed the states that are stable or nearly so in a larger supercell, of 114 atoms whose images lie 15.4 Å apart, and corrected them likewise. That changed their energies by −0.04 eV at 0 and −0.04 eV at −1. In that cell they and the perfect crystal were last relaxed with four k-points in place of one, which by itself changed their energies by up to 0.01 eV, except that a state with a trapped or a widely spread carrier kept one, and takes that change from a state without it. The results include those changes, while the structures are the first cell's. Any other charge takes the change of the nearest one that was repeated. Counting from the valence-band top, the first cell alone gave (0/−1) shallow, about 0.076 eV from the valence-band top by a hydrogen-like model.", "The level (0/−1) is shallow: no deeper state of its hole was found by a search that began in PBEsol, and a hydrogen-like model with a calculated band mass of 1.3 free-electron masses binds it by roughly 0.076 eV.", "At a charge of −1, it has 6 Te at 2.76 Å, where Mo had 6 Te at 2.72 Å.", "Each layer's mean position in its plane was held, since in a supercell one defect can make whole layers slide, as it couldn't in a large crystal. Where Ta has a partly filled d or f shell, its levels are less sure, since r²SCAN misplaces such a shell.", "With the Fermi level less than 0.72 eV below the conduction-band bottom its energy is below zero, so it would form until it had pushed the Fermi level back.", "The chemical potentials rest on energies at 0 K in r²SCAN+rVV10, by our DFT code, of the elements, the host and any competing phases, each relaxed within its symmetry and searched for lower magnetic states in small cells. Those phases were picked from lists of known and predicted crystals by earlier calculations and learned potentials' estimates, so one may have been missed. Unmeasured cells that seem to be only the host with a little of the guest weren't counted.", "The formation energy depends only on the difference between the two chemical potentials, and other pairs may give the same."], "on HSE06": ["Our DFT code then relaxed the perfect cell and two of the defect's structures in HSE06, on the same lattice but without dispersion forces. The perfect cell's atoms moved by up to 0.02 Å, which gained 0.13 eV, and the defect's structures were given the same moves beforehand. The valence-band top and the gap of 1.21 eV are HSE06's by our DFT code for the crystal's own cell, whose atoms were relaxed likewise, but on a k-mesh and with its symmetry kept. That widened the gap by 0.02 eV.", "A carrier that is widely spread in r²SCAN isn't shown to be localised in the hybrid. In so small a cell such a hole's exchange with itself and the size correction tend to make its level too deep, and it may really be shallow.", "At each structure's end our DFT code searched for a lower electronic state, with the net spin free. The atoms were held in that search, so it can miss a state that is lower only once they have moved. For the states that count it found none more than 0.03 eV lower.", "With r²SCAN+rVV10, VASP also relaxed the states that are stable or nearly so in a larger supercell, of 114 atoms whose images lie 15.4 Å apart, and corrected them likewise. That changed their energies by −0.04 eV at 0 and −0.04 eV at −1. In that cell they and the perfect crystal were last relaxed with four k-points in place of one, which by itself changed their energies by up to 0.01 eV, except that a state with a trapped or a widely spread carrier kept one, and takes that change from a state without it. HSE06 wasn't run in that cell, and its energies at those charges are given the same changes. Any other charge takes the change of the nearest one that was repeated.", "As the Fermi level rises through the gap, the defect's charge goes from 0 to −1. (0/−1) lies 0.13 eV above the valence-band top and 1.07 eV below the conduction-band bottom. No positive state was found to be stable in the gap.", "Counting from the valence-band top, the study from r²SCAN+rVV10's energies, in HSE06's gap of 1.19 eV on r²SCAN's structure, has (0/−1) shallow, about 0.076 eV from the valence-band top by a hydrogen-like model.", "At a charge of 0, with one unpaired electron and 54% of the atoms' spin on four Mo, it has 6 Te at 2.75 Å, where Mo had 6 Te at 2.71 Å. At a charge of −1, it has 6 Te at 2.75 Å, where Mo had 6 Te at 2.71 Å.", "The defect's own relaxation in HSE06 gained 0.01 eV at 0 and 0.00 eV at −1.", "Each layer's mean position in its plane was held, since in a supercell one defect can make whole layers slide, as it couldn't in a large crystal. Where Ta has a partly filled d or f shell, its levels are less sure, since its starting structures and spins come from semilocal functionals, and a hybrid too can misplace such a shell."], "on DD-RSH-CAM": ["Our DFT code then relaxed the perfect cell and two of the defect's structures in DD-RSH-CAM, on the same lattice but without dispersion forces. The perfect cell's atoms moved by up to 0.02 Å, which gained 0.09 eV, and the defect's structures were given the same moves beforehand. The valence-band top and the gap of 1.14 eV are DD-RSH-CAM's by our DFT code for the crystal's own cell, whose atoms were relaxed likewise, but on a k-mesh and with its symmetry kept. That widened the gap by 0.01 eV. DD-RSH-CAM's share of exact exchange falls from 100% at short range to 6% at long range, which is the inverse of the crystal's electronic permittivity, and is half way between at 0.4 Å. Where a band edge is made of d levels whose shell isn't full, DD-RSH-CAM's gap can be far too wide: by 1 to 3 eV in the monoxides from MnO to NiO (Liu et al., 2020, J. Phys.: Condens. Matter 32, 015502). In our tests it is 0.7 eV too wide in TiO₂, whose shell is empty, and in LiCoO₂, whose cobalt has no moment, it is 6.5 eV where HSE06 gives 4.2.", "A carrier is widely spread in the hybrid. In so small a cell such a hole's exchange with itself and the size correction tend to make its level too deep, and it may really be shallow.", "At each structure's end our DFT code searched for a lower electronic state, with the net spin free. The atoms were held in that search, so it can miss a state that is lower only once they have moved. For the states that count it found none more than 0.03 eV lower.", "With r²SCAN+rVV10, VASP also relaxed the states that are stable or nearly so in a larger supercell, of 114 atoms whose images lie 15.4 Å apart, and corrected them likewise. That changed their energies by −0.04 eV at 0 and −0.04 eV at −1. In that cell they and the perfect crystal were last relaxed with four k-points in place of one, which by itself changed their energies by up to 0.01 eV, except that a state with a trapped or a widely spread carrier kept one, and takes that change from a state without it. DD-RSH-CAM wasn't run in that cell, and its energies at those charges are given the same changes. Any other charge takes the change of the nearest one that was repeated.", "As the Fermi level rises through the gap, the defect's charge goes from 0 to −1. (0/−1) lies 0.16 eV above the valence-band top and 0.98 eV below the conduction-band bottom. No positive state was found to be stable in the gap.", "Counting from the valence-band top, the study from r²SCAN+rVV10's energies, in HSE06's gap of 1.2 eV, has (0/−1) shallow, about 0.076 eV from the valence-band top by a hydrogen-like model.", "At a charge of 0, with one unpaired electron and 55% of the atoms' spin on four Mo, it has 6 Te at 2.76 Å, where Mo had 6 Te at 2.71 Å. At a charge of −1, it has 6 Te at 2.75 Å, where Mo had 6 Te at 2.71 Å.", "The defect's own relaxation in DD-RSH-CAM gained 0.01 eV at 0 and 0.00 eV at −1. At a charge of 0 a carrier has a wide orbital, which in so small a cell gains up to 0.11 eV too much by exchange with itself, so it may be bound that much less.", "The following capture's numbers are only for information, and aren't settled, since a carrier has a wide orbital, which so small a cell confines. At a charge of 0 the defect can capture an electron from the conduction-band bottom, which frees 0.98 eV. The atoms then move, by 0.4 amu^½ Å in mass-weighted distance, and give 0.01 eV to phonons, so the emission peaks at 0.97 eV. They relax too little within the cell for the phonons' energy to be told from noise, but by a classical estimate the band is 0.06 eV wide at half its height at 300 K. Any error in DD-RSH-CAM's gap passes into these energies.", "Each layer's mean position in its plane was held, since in a supercell one defect can make whole layers slide, as it couldn't in a large crystal. Where Ta has a partly filled d or f shell, its levels are less sure, since its starting structures and spins come from semilocal functionals, and a hybrid too can misplace such a shell."]}, "run_times": ["HSE06 single point, with a search for lower states, in our DFT code (54 atoms): 388 s on 8 vCPUs (AMD EPYC).", "HSE06 relaxation, with a search for lower states, in our DFT code, 3 runs (54 atoms): 198 to 2,739 s each on 8 vCPUs (AMD EPYC, Intel Xeon).", "HSE06 band edges of the host in our DFT code (6 atoms): 5 s on 16 vCPUs (AMD EPYC).", "HSE06 relaxation of the host's own cell in our DFT code (6 atoms): 12 s on 8 vCPUs (AMD EPYC).", "HSE06 band edges of the host in our DFT code (6 atoms): 23 s on 8 vCPUs (Intel Xeon).", "DD-RSH-CAM single point, with a search for lower states, in our DFT code, 2 runs (54 atoms): 170 to 519 s each on 8 vCPUs (AMD EPYC).", "DD-RSH-CAM relaxation, with a search for lower states, in our DFT code, 3 runs (54 atoms): 305 to 1,638 s each on 8 vCPUs (AMD EPYC, Intel Xeon).", "DD-RSH-CAM band edges of the host in our DFT code (6 atoms): 8 s on 16 vCPUs (AMD EPYC).", "DD-RSH-CAM relaxation of the host's own cell in our DFT code (6 atoms): 12 s on 8 vCPUs (AMD EPYC).", "DD-RSH-CAM band edges of the host in our DFT code (6 atoms): 22 s on 8 vCPUs (Intel Xeon).", "HSE06 single point of a reference in our DFT code, 2 runs (1 atoms): 11 to 13 s each on 8 vCPUs (AMD EPYC).", "r²SCAN+rVV10 single point, with a search for lower states, in our DFT code, 2 runs (54 atoms): 200 to 295 s each on 8 vCPUs (AMD EPYC, Intel Xeon).", "r²SCAN+rVV10 single point of a reference in our DFT code, 2 runs (1 atoms): 4 to 7 s each on 8 vCPUs (AMD EPYC, Intel Xeon)."]}